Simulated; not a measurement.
{"formula": "Cs3PbMn2Br9", "space_group": "P-3m1", "property": "effective masses", "method": {"name": "r²SCAN+U+rVV10 without spin–orbit coupling or phonons, as the bare bands' conductivity masses, averaged over each edge's carriers at 300 K", "program": "The DFT code and BoltzTraP2 26.3.1", "known_error": "We have no test on magnets, whose masses depend strongly on the functional and the U."}, "notes": ["A carrier's mass is the harmonic mean over directions.", "The distance to the next band is the least at one k-point, among the states within 0.1 eV of the edge.", "Spin–orbit coupling on its heavy atoms can change the masses markedly.", "The moments are held in their order, which a real crystal may have lost at 300 K. Another order, even of nearly the same energy, can halve or double a heavy mass.", "These masses can depend strongly on the U, and with the same U two codes differed by a quarter in one of our tests. Real carriers in such a crystal may hop as small polarons, which are left out.", "The remaining notes are on the crystal's structure and ground state.", "In our tests on five chlorides and bromides, the gap in r²SCAN with a U was up to 1.5 eV too narrow.", "With spin–orbit coupling a gap in r²SCAN+U+rVV10 is usually too narrow, so it needn't be nearer the real one than the gap without.", "r²SCAN+U+rVV10 can choose the wrong magnetic order, or give one to a crystal that really has none."], "caution": "The crystal's structure or ground state is in some doubt; see the notes after the results.", "values": {"electron_mass_mₑ": 0.4, "electron_masses_by_direction_mₑ": {"in the ab plane": 0.35, "along c": 0.55}, "electron_density_of_states_mass_mₑ": 0.38, "effective_density_of_conduction_states_at_300_K_per_cm3": 6e+18, "conduction_bottom_at": "A", "distance_to_the_next_conduction_band_of_its_spin_eV": 0.64, "hole_mass_mₑ": 1.4, "hole_masses_by_direction_mₑ": {"in the ab plane": 1.0, "along c": 6.8}, "hole_density_of_states_mass_mₑ": 2.3, "effective_density_of_valence_states_at_300_K_per_cm3": 8.7e+19, "valence_top_at": "K", "distance_to_the_next_valence_band_of_its_spin_eV": 0.47}, "structure": {"cell": {"a": 7.81, "c": 9.621}, "sites": [["Cs", "1a", 0, 0, 0], ["Cs", "2d", "1/3", "2/3", 0.3308], ["Pb", "1b", 0, 0, 0.5], ["Mn", "2d", "1/3", "2/3", 0.8461], ["Br", "3e", 0.5, 0, 0], ["Br", "6i", 0.1751, 0.8249, 0.6813]], "relaxed_in": "r²SCAN+U+rVV10 (U = 1.7 eV on Mn)", "starting_structure": "a calculated one from the Alexandria database"}, "ground_state": {"method": "r²SCAN+U+rVV10", "program": "dft", "energy_above_hull_meV_per_atom": 26, "magnetic_order": "antiferromagnetic"}, "notes_on_the_results": {"notes": ["The remaining notes are on the crystal's structure and ground state.", "In rougher runs, whose k-points may differ, another magnetic order lies only 1.3 meV per Mn above the one that is given, and has a gap in r²SCAN+U+rVV10 that is about 0.3 eV narrower."]}, "run_times": {"this_property": ["r²SCAN+U+rVV10 single point with band energies, 5 runs (15 atoms, 100 k-points, spin-polarised): from 19 s (bands at 20 k-points) to 2.7 min (bands at 320 k-points) on 16 vCPUs, summing to 6.9 min.", "BoltzTraP2, band interpolation and Boltzmann transport (15 atoms, 4 bands, 209 irreducible k-points): 3 s on 4 vCPUs (Intel Xeon).", "Together these used 1.8 vCPU-hours."]}}